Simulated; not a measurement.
{"formula": "KSn5Br11", "space_group": "C2/m", "property": "electric field gradients and quadrupole couplings", "method": {"name": "r²SCAN+rVV10", "program": "dft", "known_error": "In our tests on 74 crystals, 83 quadrupole couplings of various elements lay typically 10% from the measured ones, and within 25% four times in five, though small ones can be far off."}, "notes": ["The gradients are for atoms at rest. Vzz is the tensor's principal value of largest size. A coupling is the size of eQVzz/h, for the isotope's tabulated quadrupole moment Q (Stone, IAEA, INDC(NDS)-0833, 2021). A site's number counts its element's sites in the structure's order.", "Spin–orbit coupling is left out, which can move the gradients at and beside Sn. In our tests it moved some heavy elements' by next to nothing, and Bi's in Bi₂Se₃ by over half.", "The remaining notes are on the crystal's structure and ground state.", "The gap of a halide in r²SCAN+rVV10 is typically 25 to 35% too narrow, by our tests."], "caution": "Some of these results are doubtful; see the notes after them.", "values": {"sites": {"K": {"Vzz_1e21_V_per_m2": 1.48, "asymmetry": 0.7, "isotope": "39K", "quadrupole_coupling_size_MHz": 2.16, "highest_NQR_line_MHz": 1.16}, "Sn1": {"Vzz_1e21_V_per_m2": 4.37, "asymmetry": 0.76}, "Sn2": {"Vzz_1e21_V_per_m2": 4.25, "asymmetry": 0.96}, "Br1": {"Vzz_1e21_V_per_m2": -8.54, "asymmetry": 0.66, "Vzz_axis": "at 73° to its shortest bond (to Sn)", "isotope": "79Br", "quadrupole_coupling_size_MHz": 63.7, "highest_NQR_line_MHz": 34.1}, "Br2": {"Vzz_1e21_V_per_m2": 6.4, "asymmetry": 0.38, "Vzz_axis": "along b", "isotope": "79Br", "quadrupole_coupling_size_MHz": 47.7, "highest_NQR_line_MHz": 24.5}, "Br3": {"Vzz_1e21_V_per_m2": -19.9, "asymmetry": 0.63, "Vzz_axis": "at 86° to its shortest bond (to Sn)", "isotope": "79Br", "quadrupole_coupling_size_MHz": 149, "highest_NQR_line_MHz": 79.2}, "Br4": {"Vzz_1e21_V_per_m2": -18.1, "asymmetry": 0.73, "Vzz_axis": "at 87° to its shortest bond (to Sn)", "isotope": "79Br", "quadrupole_coupling_size_MHz": 135, "highest_NQR_line_MHz": 73.4}}}, "structure": {"cell": {"a": 12.766, "b": 13.507, "c": 7.01, "beta": 111.1}, "sites": [["K", "2a", 0, 0, 0], ["Sn", "2b", 0, 0.5, 0], ["Sn", "8j", 0.1995, 0.17, 0.7132], ["Br", "2c", 0, 0, 0.5], ["Br", "4i", 0.3128, 0, 0.6002], ["Br", "8j", 0.1149, 0.2207, 0.2832], ["Br", "8j", 0.1477, 0.3685, -0.1411]], "relaxed_in": "r²SCAN+rVV10", "starting_structure": "a calculated one from the Alexandria database"}, "ground_state": {"method": "r²SCAN+rVV10", "program": "dft", "energy_above_hull_meV_per_atom": 74, "magnetic_order": "none"}, "notes_on_the_results": {"notes": ["By Löwdin's projections, Br1's p orbital along the axis of Vzz holds 1.92 electrons, and the two across it 1.81 each on average; Br3's p orbital along the axis of Vzz holds 1.93 electrons, and the two across it 1.72 each on average; Br4's p orbital along the axis of Vzz holds 1.91 electrons, and the two across it 1.73 each on average. These counts move charge from anions to cations, so they compare only between sites with like neighbours, and to about 0.03 electron. In our tests such counts followed large changes of a gradient, but not always those of about 10%.", "Where the asymmetry is near 1, Vzz's sign and axis say little.", "The remaining notes are on the crystal's structure and ground state.", "The crystal's relaxation moved far from the starting structure."]}, "run_times": {"this_property": ["r²SCAN+rVV10 single point with electric field gradients (17 atoms, 75 k-points): 13 s on 16 vCPUs (Intel Xeon).", "r²SCAN+rVV10 single point (17 atoms, 75 k-points): 16 s on 16 vCPUs (Intel Xeon).", "Together these used 7.7 vCPU-minutes."]}}